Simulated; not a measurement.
{"formula": "Cu3(AsO4)2", "space_group": "P2_1/c", "property": "vacancy", "of": {"defect": "Cu vacancy", "site": ["Cu", "2a", 0, 0, 0], "charge": 0}, "method": {"name": "r²SCAN supercell, relaxed in a fixed cell", "program": "dft", "known_error": "In 25 pure metals the vacancy's energy was 0.3 eV from the measured one on average and up to 1.1 eV off, and five vacancies other than O's in compounds with a gap were 0.2 to 1.1 eV too low; no alloy or metallic compound was checked, and of magnetic compounds only two oxides, whose O vacancies were 0.3 and 0.9 eV too high."}, "notes": ["It is in an antiferromagnetic supercell of 104 atoms that repeats every 10.2 Å.", "In the compound the chemical potential of Cu is at most its element's, and wherever it is lower, the vacancy costs less by as much.", "Only the neutral defect was calculated, though in a crystal with a gap a charged one may cost less.", "An element's sites are numbered in the order in which the structure lists them.", "The remaining notes are on the crystal's structure and ground state.", "r²SCAN can choose the wrong magnetic order, or give one to a crystal that really has none."], "caution": "Some of these results are doubtful; see the notes after them.", "values": {"formation_energy_with_its_atom_put_in_its_element_eV": 3.7, "the_same_with_no_atom_moved_eV": 4.55, "element_as": "fcc Cu (space group Fm-3m)", "change_of_net_moment_muB": null}, "structure": {"cell": {"a": 5.416, "b": 11.589, "c": 5.092, "beta": 111.84}, "sites": [["Cu", "2a", 0, 0, 0], ["Cu", "4e", 0.3559, 0.1639, 0.7488], ["As", "4e", 0.2352, 0.6147, 0.1088], ["O", "4e", 0.0417, 0.1845, 0.4079], ["O", "4e", 0.2306, 0.0106, 0.7913], ["O", "4e", 0.2792, 0.5823, 0.805], ["O", "4e", 0.493, 0.1881, 0.1709]], "relaxed_in": "r²SCAN", "starting_structure": "a measured one from the Crystallography Open Database"}, "ground_state": {"method": "r²SCAN", "program": "dft", "energy_above_hull_meV_per_atom": 0, "magnetic_order": "antiferromagnetic"}, "notes_on_the_results": {"notes": ["Of the sites that DFT relaxed, the cheapest is Cu1.", "Relaxing moves the nearest atoms: 4 O by between 0.05 Å inwards and 0.22 Å outwards.", "It has a net moment of 2.59 μB. This cell's electrons don't divide between the spins in whole numbers, as a lone defect's would, so its moment is unsure. The crystal's gap in r²SCAN is 1.24 eV, and the vacancy leaves 2.0 holes in the valence band or near it. Further empty levels lie down to about 0.3 eV under the conduction band. Electrons or holes crowd the band of so small a cell, and an estimate of that, 0.02 eV, has been taken off the energy.", "Many real oxides, nitrides and halides trap a hole on one or two anions beside a cation's vacancy, and a functional without exact exchange tends to spread it. So such a vacancy's empty levels may lie much deeper in the gap, and nothing here shows that it is a shallow acceptor.", "A learned potential (PET-OMat) gave DFT its first guesses, and found no other low minimum by pushing the atoms around this vacancy. Seven further starting structures for DFT had a new bond between two of the vacancy's anions. Those gave no clearly lower form. Also relaxed: Cu2 from its first guess, 0.09 eV higher (its largest move is Cu's 0.41 Å and its shortest new contact is Cu–O at 2.26 Å); Cu2 from a starting structure with bonded anions, 0.92 eV higher (its largest move is O's 1.00 Å and its shortest new contact is O–O at 1.46 Å); Cu1 from a starting structure with bonded anions, 1.10 eV higher (its largest move is O's 0.99 Å and its shortest new contact is O–O at 1.46 Å).", "The remaining notes are on the crystal's structure and ground state.", "Without a U, the gap in r²SCAN of a compound with moments on an open d shell can be several times too narrow."]}, "run_times": {"this_property": ["The learned potential PET-OMat, relaxations of a supercell with a vacancy (103 atoms, 2 defect positions): 3.8 min on 16 vCPUs (AMD EPYC).", "r²SCAN relaxation in a fixed cell, 11 runs (6 k-points, spin-polarised): from 51 s (104 atoms, 5 steps) to 3.8 min (103 atoms, 14 steps) on 16 vCPUs (AMD EPYC), summing to 26 min.", "r²SCAN single point, 12 runs (103 atoms, spin-polarised): from 33 s (6 k-points) to 2.5 min (16 k-points) on 16 vCPUs (AMD EPYC), summing to 14 min.", "r²SCAN single point, 2 runs (26 atoms, spin-polarised): 20 s (24 k-points) and 59 s (64 k-points) on 4 vCPUs (Intel Xeon 6975P-C).", "Together these used 12 vCPU-hours.", "Its runs, timed or not, include those on the perfect crystal, but not any shared ones behind its element's energy."]}}